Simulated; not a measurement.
{"formula": "Ag2PdCl5", "space_group": "Cmcm", "property": "optical response and colour of a metal", "method": {"name": "r²SCAN+rVV10", "program": "dft", "known_error": "In our tests on 21 metals, its reflectance near 633 nm missed the measured one by 4 percentage points in the median, but by 19 to 28 in copper, TiN and AuAl₂, and in an earlier test by 38 in VN."}, "notes": ["The spectrum is that of independent particles, without local fields or spin–orbit coupling. The free electrons' damping isn't calculated, but taken as 0.1 eV. The transitions between bands are smeared by 0.1 eV, and their lifetimes, which would smooth peaks and dips, are left out.", "A reflectance is a flat surface's at normal incidence, and the colour is that of its mirror reflection in daylight. They and ε are means over polarisations. The film is free-standing and has that mean ε, and the sunlight is AM1.5G. The sphere is far smaller than the wavelength, and a value for a range is a mean over photon energy.", "The lowest plasmon is taken as the first energy at which ε₁ rises through zero with an ε₂ under 2, or under 5 if that zero is sharp. The strongest peak of energy loss can lie far higher."], "caution": "Some of these results are doubtful; see the notes after them.", "structure": {"cell": {"a": 5.115, "b": 12.36, "c": 12.213}, "sites": [["Ag", "8f", 0, 0.1521, 0.0743], ["Pd", "4c", 0, 0.8051, 0.25], ["Cl", "4c", 0, 0.2978, 0.25], ["Cl", "8f", 0, 0.0602, 0.6185], ["Cl", "8f", 0, 0.3266, 0.6105]], "relaxed_in": "r²SCAN+rVV10", "starting_structure": "a calculated one from the Alexandria database"}, "values": {"unscreened_plasma_energy_of_free_electrons_eV": 2.33, "least_unscreened_plasma_energy_over_polarisations_eV": 0.21, "polarisation_of_plasmon_and_onset": "along a", "lowest_plasmon_eV": 2.33, "interband_onset_eV": 0.52, "width_of_clear_window_above_plasmon_eV": 0.16, "reflectance_percent": {"450 nm": 22, "550 nm": 25, "633 nm": 36, "650 nm": 36}, "permittivity_at_633_nm": {"ε1": 3.4, "ε2": 4.7}, "interband_ε2": {"0.5 eV": 0.73, "0.75 eV": 2.9, "1 eV": 3.6, "1.25 eV": 3.3, "1.5 eV": 3.0, "2 eV": 4.5, "3 eV": 1.9, "5 eV": 2.3}, "colour_CIELAB": {"L*": 59, "a*": 8, "b*": 9, "C*": 12}, "sunlight_absorbed_by_an_opaque_piece_percent": 66, "daylight_through_a_10_nm_film_percent": 65, "width_of_hyperbolic_range_eV": 1.71, "absorption_of_a_small_sphere_in_water_um2_per_um3": {"400 to 700 nm": 22, "700 to 1350 nm": 15}, "mean_interband_ε2_from_800_to_2500_nm": 2.9}, "ground_state": {"method": "r²SCAN+rVV10", "program": "dft", "energy_above_hull_meV_per_atom": 23, "magnetic_order": "none"}, "notes_on_the_results": {"notes": ["The free electrons' plasma energy is 2.33 eV (4.0 along a, 0.2 along b and 0.2 along c). The plasmon is given for light polarised along a, where the crystal conducts best. With the transitions between bands, the lowest plasmon lies at 2.33 eV, where that polarisation's ε₁ rises through zero and ε₂, with the free electrons' part, is 0.97. By axis, the lowest plasmons are: 2.33 eV along a, 3.07 eV along b and none under 8 eV along c.", "Up to 8 eV, the mean ε₂ of the transitions between bands has 5 peaks, of which the lowest in energy and the most prominent are 3.6 at 1.0 eV, 4.7 at 1.9 eV, 5.6 at 2.5 eV and 2.3 at 5.0 eV. For light polarised along a, the ε₂ of the transitions between bands first reaches 1 at 0.52 eV. It stays under 1 from the plasmon up to 2.49 eV, which is a clear window of 0.16 eV.", "At 633 nm, by axis, ε is −1.7 + 1.5i along a, 6.3 + 7.4i along b and 5.6 + 5.2i along c. Depending on the polarisation, it reflects 51% along a, 31% along b and 25% along c, a contrast of 25 points by the unrounded values.", "Between 0.5 and 5 eV, a small sphere of it in water absorbs with its most prominent peak at 1.63 eV, where its cross-section for each volume is 41 μm² per μm³ and ε is −3.5 + 1.5i for the polarisation that absorbs most. The sphere's plasmon needs ε₁ near −3.5 and a small ε₂.", "From 0.3 eV, the lowest energy that is looked at, to 2.01 eV the crystal is hyperbolic: ε₁ is negative for one polarisation and positive for another, and in both larger in size than ε₂. The loss matters least at 0.50 eV, where ε is −54 + 13i along a, 8.9 + 0.46i along b and 8.7 + 1.1i along c. Its upper end is set by the positive ε₁, and just beyond it ε is 5.4 + 5.5i along c.", "r²SCAN+rVV10 puts the filled d bands of Ag too high, so any transitions from them begin too low, in a true metal by some tenths of an eV. Its free electrons move almost only along one direction. Such a metal often opens a gap by a Peierls distortion, which needs a larger cell or less symmetry than the relaxation allows.", "The remaining notes are on the crystal's structure and ground state.", "In our runs, under 1% of the halogen-rich crystals that began from a measured structure were metals without moments. So the real crystal may distort, split its valences or take moments, and have a gap, though HSE06 seldom opened one in such a metal's own structure."]}, "run_times": {"this_property": ["r²SCAN+rVV10 single point with independent-particle optics (16 atoms, 180 k-points, 90-point k-mesh for the optics, 210 bands, k·p interpolation between the k-points): 63 s on 16 vCPUs (Intel Xeon)."]}}